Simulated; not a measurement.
{"formula": "YF3", "space_group": "P-3c1", "property": "Raman spectrum", "method": {"name": "harmonic modes at Γ, from force constants, Born charges and Raman tensors by perturbation theory in r²SCAN, with Placzek's formula for a powder's areas at 532 nm and 300 K, off resonance", "program": "The DFT code, with our own scripts for the modes, their symmetries and their areas", "known_error": "In our tests on 40 insulators, half of 110 measured Raman lines were met within 1.4%, and nine in ten within 7%; the line of largest area was the one that is measured strongest in 8 of 10 crystals (whose spectra we took from memory), and no efficiency was set against a measured one."}, "notes": ["Strongest means of largest area. Widths aren't calculated, and a narrow line may stand taller.", "Only a few kinds of bond are examined in naming a mode's motion, so it may also stretch others.", "The remaining notes are on the crystal's structure and ground state.", "A real form can lie above another if it is made at high pressure or temperature. DFT can also misrank two forms, as r²SCAN puts rutile above anatase, and hcp Co above bcc.", "The gap of a halide in r²SCAN is typically 25 to 35% too narrow, by our tests."], "caution": "Some of these results are doubtful; see the notes after them.", "structure": {"cell": {"a": 6.765, "c": 6.95}, "sites": [["Y", "6f", 0.3458, 0, 0.25], ["F", "2a", 0, 0, 0.25], ["F", "4d", "1/3", "2/3", 0.1822], ["F", "12g", 0.0675, 0.3742, 0.9211]], "relaxed_in": "r²SCAN", "starting_structure": "a calculated one from the Materials Project"}, "values": {"lines_allowed_by_symmetry": 17, "strongest_line_cm-1": 420, "strongest_line_percent_of_area": 24, "strongest_line_efficiency_1e-9_per_cm_per_sr": 13, "total_efficiency_1e-9_per_cm_per_sr": 56, "lines": [{"frequency_cm-1": 99, "symmetry": "Eg", "area_percent_of_strongest": 19, "kinetic_energy_and_motion": "Y 86%"}, {"frequency_cm-1": 143, "symmetry": "Eg", "area_percent_of_strongest": "<1", "kinetic_energy_and_motion": "Y 72%, F 28%"}, {"frequency_cm-1": 155, "symmetry": "A1g", "area_percent_of_strongest": 12, "kinetic_energy_and_motion": "Y 55%, F 45%"}, {"frequency_cm-1": 158, "symmetry": "Eg", "area_percent_of_strongest": 32, "kinetic_energy_and_motion": "F 79%, Y 21%"}, {"frequency_cm-1": 199, "symmetry": "Eg", "area_percent_of_strongest": 11, "kinetic_energy_and_motion": "Y 75%, F 25%"}, {"frequency_cm-1": 224, "symmetry": "Eg", "area_percent_of_strongest": 16, "kinetic_energy_and_motion": "F 76%, Y 24%; stretches Y–F"}, {"frequency_cm-1": 250, "symmetry": "A1g", "area_percent_of_strongest": 2, "kinetic_energy_and_motion": "F 61%, Y 39%"}, {"frequency_cm-1": 253, "symmetry": "Eg", "area_percent_of_strongest": "<1", "kinetic_energy_and_motion": "F 97%"}, {"frequency_cm-1": 276, "symmetry": "A1g", "area_percent_of_strongest": 27, "kinetic_energy_and_motion": "F 99%"}, {"frequency_cm-1": 326, "symmetry": "Eg", "area_percent_of_strongest": 9, "kinetic_energy_and_motion": "F 96%; stretches Y–F"}, {"frequency_cm-1": 343, "symmetry": "Eg", "area_percent_of_strongest": 60, "kinetic_energy_and_motion": "F 91%; stretches Y–F"}, {"frequency_cm-1": 349, "symmetry": "Eg", "area_percent_of_strongest": 66, "kinetic_energy_and_motion": "F 95%"}, {"frequency_cm-1": 354, "symmetry": "A1g", "area_percent_of_strongest": 2, "kinetic_energy_and_motion": "F 95%"}, {"frequency_cm-1": 411, "symmetry": "Eg", "area_percent_of_strongest": 5, "kinetic_energy_and_motion": "F 100%; stretches Y–F"}, {"frequency_cm-1": 420, "symmetry": "Eg", "area_percent_of_strongest": 100, "kinetic_energy_and_motion": "F 99%; stretches Y–F"}, {"frequency_cm-1": 438, "symmetry": "A1g", "area_percent_of_strongest": 56, "kinetic_energy_and_motion": "F 100%; stretches Y–F"}, {"frequency_cm-1": 486, "symmetry": "Eg", "area_percent_of_strongest": 7, "kinetic_energy_and_motion": "F 99%; stretches Y–F"}], "optical_modes_by_where_symmetry_allows_them": {"Raman": "5A1g + 12Eg", "infrared": "6A2u + 11Eu", "neither Raman nor infrared": "5A1u + 7A2g"}, "mean_electronic_permittivity": 2.65}, "measured": ["Measured on YF3 (Pnma): electronic permittivity 2.397 (along b, 295 K, polarized infrared reflectance).", "Measured on YF3 (Pnma): electronic permittivity 2.289 (along a, 295 K, polarized infrared reflectance)."], "ground_state": {"method": "r²SCAN", "program": "dft", "energy_above_hull_meV_per_atom": 27, "magnetic_order": "none"}, "notes_on_the_results": {"notes": ["The line at 349 cm⁻¹ is 66% as strong as the strongest, so the calculation's error could make them change places.", "For the three strongest lines, the sites with at least 15% of the kinetic energy are: F3 (69%) and F2 (24%) in the Eg line at 420 cm⁻¹; F3 (77%) in the Eg line at 349 cm⁻¹; F3 (40%), F2 (27%) and F1 (25%) in the Eg line at 343 cm⁻¹. An element's sites are numbered in the structure's order.", "A separate calculation of its harmonic spectrum, by frozen waves, found no imaginary mode at its own wavevectors.", "The remaining notes are on the crystal's structure and ground state.", "The crystal lies 27 meV per atom above another structure of this formula, a measured one (COD 4124705) in space group Pnma."]}, "run_times": {"this_property": ["r²SCAN DFPT Γ-point phonons, permittivity and Born charges with their ground state (24 atoms, 48 k-points, further k-points of its own for the field's response): 49 s on 16 vCPUs (AMD EPYC).", "r²SCAN DFPT Raman tensors and χ⁽²⁾ with their ground state (24 atoms, 3×3×3 k-mesh, further k-points of its own for the field's response): 54 s on 16 vCPUs (AMD EPYC).", "Together these used 27 vCPU-minutes."]}}